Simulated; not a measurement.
{"formula": "ZrCrIn5", "space_group": "P4/mmm", "property": "altermagnetism and spin splitting", "method": {"name": "r²SCAN", "program": "dft", "known_error": "Its classing of a given order agreed with a second analysis for all 137 antiferromagnets in our tests, so it is as sure as the calculated order and structure."}, "notes": ["The remaining notes are on the crystal's structure and ground state.", "r²SCAN puts the magnetic metals Cr, Fe and Co too low in energy beside many of their compounds, so one that has been made can seem unstable, most of all where that element is among its competing phases.", "r²SCAN can give a metal moments that are too large, or that the real one lacks, and can choose the wrong order."], "structure": {"cell": {"a": 4.51, "c": 7.716}, "sites": [["Zr", "1a", 0, 0, 0], ["Cr", "1b", 0, 0, 0.5], ["In", "1c", 0.5, 0.5, 0], ["In", "4i", 0, 0.5, 0.2903]], "relaxed_in": "r²SCAN", "starting_structure": "a guess, made by putting other elements into a known structure and scaling its cell"}, "values": {"is_altermagnet": false, "largest_spin_moment_within_a_sphere_μB": 3.4}, "ground_state": {"method": "r²SCAN", "program": "dft", "energy_above_hull_meV_per_atom": 77, "magnetic_order": "antiferromagnetic"}, "notes_on_the_results": {"notes": ["In the calculated order, spins are parallel out to 6.38 Å, and opposed in all of the Cr–Cr pairs at 7.72 Å and in all at 8.94 Å. The real crystal's pattern can be another.", "It isn't an altermagnet, since a translation takes one spin's atoms to the other's, which makes the two spins' bands the same at every k-point. None of the orders that were searched is one."]}}